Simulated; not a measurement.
{"formula": "CaUO4", "space_group": "R-3m", "property": "refractive index and optical absorption", "method": {"name": "r²SCAN by independent particles, moved to HSE06's gap, without excitons, local fields, phonons or spin–orbit coupling", "program": "dft", "known_error": "In our tests on 54 crystals with direct gaps over 1.2 eV, it missed the refractive index measured below the gap by 3% on average, while Abbe numbers were about a quarter too high, and absorption near the edge was often only half the measured."}, "notes": ["With an empty 5f shell, the real absorption can begin far under HSE06's gap. UO₃'s begins about 1 eV under it (Wei et al., Chem. Sci. 16, 6744, 2025), and uranyl salts absorb from 2.5 eV (Skrodzki et al., Sci. Rep. 8, 11629, 2018), though our HSE06 gives UO₂F₂ a gap of 5.0 eV. If p, d or f levels of uranium form a band edge, spin–orbit coupling mixes them, which can brighten a weak or forbidden transition, though not one that parity forbids. r²SCAN misplaces the f levels of uranium, so the transitions from or to them are unreliable.", "The onsets share the error of HSE06's gap. In our three tests on gaps that end in an empty f level, HSE06 without spin–orbit coupling lay 0 to 1.1 eV above the measured optical gap.", "Coordinates of k are in the reciprocal axes of the conventional cell.", "The remaining notes are on the crystal's structure and ground state.", "Where empty 5f levels set the gap, that in r²SCAN can be far narrower than a hybrid functional's, and we haven't tested it against measurement.", "With spin–orbit coupling a gap in r²SCAN is usually too narrow, so it needn't be nearer the real one than the gap without."], "caution": "Some of these results are doubtful; see the notes after them.", "values": {"refractive_index_at_long_wavelengths": 2.26, "electronic_permittivity": 5.1, "refractive_index_at_589_nm": 2.36, "refractive_index_at_589_nm_by_polarisation": {"across c": 2.37, "along c": 2.32}, "birefringence_at_long_wavelengths": 0.005, "birefringence_at_589_nm": 0.055, "abbe_number": 17, "onset_of_direct_absorption_at_1_per_μm_eV": 4.13, "onset_above_band_gap_eV": 0.33, "onset_of_direct_absorption_at_10_per_μm_eV": 4.15, "direct_absorption_at_589_nm_per_μm": 0, "efficiency_of_an_ideal_solar_cell_0.5_μm_thick_by_direct_absorption_percent": 0.0}, "structure": {"cell": {"a": 3.874, "c": 17.617}, "sites": [["Ca", "3a", 0, 0, 0], ["U", "3b", 0, 0, 0.5], ["O", "6c", 0, 0, 0.137], ["O", "6c", 0, 0, 0.3884]], "relaxed_in": "r²SCAN", "starting_structure": "a calculated one from the Materials Project"}, "ground_state": {"method": "r²SCAN", "program": "dft", "energy_above_hull_meV_per_atom": 0, "magnetic_order": "none"}, "notes_on_the_results": {"notes": ["Every transition is moved up by 1.36 eV, which makes the least direct gap 4.13 eV, as in HSE06. The band gap in HSE06 is 3.80 eV, and without phonons nothing is absorbed between the two.", "The transition across r²SCAN's least direct gap, at a point near k = (0.47, 0, 0.06), is weak: its Kane energy 2|p|²/m is 0.08 eV, as a mean over polarisations (0.13 across c and 0.00 along c). No transition at that point up to 3.0 eV higher has a mean Kane energy of 1 eV. But absorption is strong just above that gap, so the transition across the least direct gap doesn't describe the edge.", "The polarisations' onsets lie close together: their spread, from where one reaches 1 per μm to where all do, is 0.08 eV.", "Up to 11 eV, the mean ε₂, smoothed, has peaks of 10 at 4.4 eV, 6.4 at 5.5 eV, 3.7 at 7.8 eV and 4.1 at 10.0 eV.", "Spin–orbit coupling, which is left out, narrows the least direct gap by 0.23 eV, and may move the onsets by as much."]}, "run_times": {"this_property": ["HSE06 single point with band energies (6 atoms, 108 k-points, bands at 6 k-points): 35 s on 16 vCPUs (AMD EPYC).", "r²SCAN single point with independent-particle optics, 2 runs (6 atoms, 196 k-points): 7 s (1 k-point for the optics, 27 empty bands) and 2.2 min (35 empty bands) on 4 vCPUs (AMD EPYC).", "Together these used 19 vCPU-minutes."]}}